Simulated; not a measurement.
{"formula": "La2ScAs2", "space_group": "P4/mbm", "property": "Bader charges", "method": {"name": "r²SCAN+rVV10, with Bader's analysis of the density", "program": "our DFT code", "known_error": "In our tests on over 100 crystals, our DFT code's and VASP's mean charges of an element differed by 0.01 e in the median, and by about 0.3 e at most, in perchlorates, where our DFT code's match a calculation with all the electrons."}, "notes": ["A Bader charge is not an oxidation state: in a salt it's usually smaller, and in an alloy it also counts how the atoms share the space.", "Our own script averages the atoms' charges, and gives any maximum of the density on a bond between two like atoms of a non-metal or metalloid to those atoms.", "Electrons between the atoms, as in an electride, count as an atom's unless the density has a maximum there."], "caution": "The crystal's structure or ground state is in some doubt; see the notes after the results.", "values": {"mean_charges_e": {"La": 1.34, "Sc": 0.86, "As": -1.77}, "mean_basin_volumes_Å3": {"La": 23.4, "Sc": 20.8, "As": 30.7}}, "structure": {"cell": {"a": 7.818, "c": 4.219}, "sites": [["La", "4g", 0.1497, 0.6497, 0], ["Sc", "2b", 0, 0, 0.5], ["As", "4h", 0.3387, 0.8387, 0.5]], "relaxed_in": "r²SCAN+rVV10", "starting_structure": "a calculated one from the Alexandria database"}, "ground_state": {"method": "r²SCAN+rVV10", "program": "our DFT code", "energy_above_hull_meV_per_atom": 81, "magnetic_order": "ferromagnetic"}, "notes_on_the_results": {"notes": ["The remaining notes are on the crystal's structure and ground state.", "DFT often gives a metal weak moments that the real one lacks, so this one's may not be real."]}, "run_times": {"this_property": ["Our DFT code, r²SCAN+rVV10 single point with Bader charges (10 atoms, 350 k-points, spin-polarised): 37 s on 16 vCPUs (AMD EPYC)."]}}